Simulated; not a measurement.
{"formula": "Cu3(SeO3)2F2", "space_group": "C2/m", "property": "lattice thermal conductivity", "of": {"temperature_K": 300}, "method": {"name": "the phonons' Boltzmann equation by relaxation times, with three-phonon and isotope scattering but none by spins, and wave-like tunnelling between branches, on forces from r²SCAN+rVV10", "program": "The DFT code and phono3py 4.13, with our own scripts for the force constants", "known_error": "In our tests near 300 K, some in PBEsol, crystals that were too anharmonic for this method or had imaginary modes came out at 0.3 to 4 times the measured value."}, "notes": ["The crystal is taken as perfectly ordered, and any mixing of its elements on one kind of site, as in a solid solution, would usually lower the conductivity, and greatly if their masses differ widely.", "The forces are those of the antiferromagnetic state that was calculated, at 0 K. Heat that the spins carry is left out, and so is their scattering of phonons. That scattering would lower the lattice's part, above all where the spins are disordered. In our test at 300 K, MnF₂, MnO and MnTe, and NiO and Fe₂O₃ with a U, came out at 0.7 to 1.4 times their measured conductivities, but Cr₂O₃ at 3.4 times.", "An element's sites are numbered in the order in which the structure lists them.", "Wavevectors q are in the reciprocal axes of the conventional cell.", "The remaining notes are on the crystal's structure and ground state.", "r²SCAN binds monovalent Cu in oxides too weakly against divalent Cu and the metal, by about 0.1 eV for each Cu atom in our test against measurement. So it makes Cu₂O unstable against CuO and Cu, though the real one is stable.", "Without a U, the gap in r²SCAN+rVV10 of a compound with moments on an open d shell can be several times too narrow.", "r²SCAN+rVV10 can choose the wrong magnetic order, or give one to a crystal that really has none."], "caution": "Some of these results are doubtful; see the notes after them.", "structure": {"cell": {"a": 8.665, "b": 6.171, "c": 6.677, "beta": 109.04}, "sites": [["Cu", "2a", 0, 0, 0], ["Cu", "4i", 0.4583, 0, 0.2387], ["Se", "4i", 0.1587, 0, 0.6939], ["O", "4i", 0.3513, 0, 0.8562], ["O", "8j", 0.0674, 0.1916, 0.8134], ["F", "4i", 0.3151, 0, 0.393]], "relaxed_in": "r²SCAN+rVV10", "starting_structure": "a calculated one, made by putting other elements into a structure from the Materials Project or the Crystallography Open Database and relaxing it with the learned potential PET-OMat"}, "values": {"conductivity_W_per_m_K": null}, "ground_state": {"method": "r²SCAN+rVV10", "program": "dft", "energy_above_hull_meV_per_atom": 61, "magnetic_order": "antiferromagnetic"}, "notes_on_the_results": {"notes": ["The conductivity isn't settled, since the fitted force constants give imaginary phonons, among them one of 20i cm⁻¹ at q = (1/2, 1/2, 1/2) (in the Brillouin zone of C2/m), with 60% of its kinetic energy on F and 34% on Cu (30% on Cu1), so the crystal may be unstable at 0 K in this method, though the error from the fit or the k-points can be as large in a soft mode.", "With the imaginary modes simply left out, phono3py gives 0.95 W/(m K) at 300 K, as a mean over directions, with principal values from 0.77 to 1.2. That is by relaxation times and tunnelling, and without four-phonon scattering. It may be far off, and counts as no value. In our test in DFT, five real crystals with modes of up to 110i cm⁻¹ came out at 0.3 to 1.9 times their measured conductivities.", "In its harmonic spectrum, by frozen waves, a mode at Γ or on the zone's boundary is too soft, beside the calculation's noise, to be sure of its frequency or that it's real."]}, "run_times": {"this_property": ["Drawing of randomly displaced supercells: 2 s on 4 vCPUs (AMD EPYC).", "r²SCAN+rVV10 single point, 58 runs (spin-polarised): from 24 s (78 atoms, 6 k-points) to 2.5 min (130 atoms, 12 k-points) on 16 vCPUs (AMD EPYC), summing to 58 min.", "PBEsol+U single point, 2 runs (26 atoms, 30 k-points, spin-polarised): 14 to 21 s each on 4 vCPUs (AMD EPYC).", "PBEsol+U single point (26 atoms, 120 k-points, spin-polarised): 18 s on 16 vCPUs (AMD EPYC).", "PBEsol+U search for the lowest filling of the orbitals (26 atoms, 15 k-points, spin-polarised, light settings): 39 s on 4 vCPUs (AMD EPYC).", "PBEsol+U relaxation (26 atoms, 30 k-points, spin-polarised, 11 steps): 23 s on 16 vCPUs (AMD EPYC).", "PBEsol+U single point with band energies, 2 runs (26 atoms, 120 k-points, spin-polarised): 17 s (bands at 36 k-points) and 34 s (bands at 74 k-points) on 16 vCPUs (AMD EPYC).", "PBEsol+U DFPT permittivity and Born charges with their ground state (26 atoms, 48 k-points, further k-points of its own for the field's response, spin-polarised): 1.9 min on 16 vCPUs (AMD EPYC).", "phono3py, harmonic phonons, after a fit of force constants to given forces (13 atoms, 630 q-points): 91 s on 16 vCPUs (AMD EPYC).", "phono3py, phonon Boltzmann transport by relaxation times with three-phonon scattering, after a fit of force constants to given forces (13 atoms, 630 q-points): 5.2 min on 16 vCPUs (AMD EPYC).", "Together these used 18 vCPU-hours."]}}